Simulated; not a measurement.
{"material": "amorphous Si₆₀B₄₀ oxynitride with 46% N", "nominal_atomic_percent": {"B": 16.24, "N": 27.33, "O": 32.08, "Si": 24.36}, "how_its_cells_were_made": "The learned potential PET-MAD-S 1.6 cooled 6 melts of about 99 atoms (starting temperature 3800 to 4200 K) at 110 K/ps, with its pressure corrected to DFT's, to 45% of their starting temperature, and then to 300 K in a few ps. VASP, in r²SCAN+rVV10 without spin, then relaxed each glass's atoms and volume at 0 K. Springs kept the hot anions from pairing. So fast a quench leaves more disorder than a real glass has, and the composition may really crystallise or unmix.", "caution": "Some of these results are doubtful; see the notes after them.", "cell": "Number 1 of 6. One cell's values scatter about the glass's.", "atoms_in_the_cell": {"B": 16, "N": 28, "O": 32, "Si": 25}, "structure": {"method": "A learned potential's quench, last relaxed in r²SCAN+rVV10 by our DFT code.", "cubic_cell_side_angstrom": 10.901, "positions_angstrom": {"B": [[3.71, 2.8, 9.04], [8.13, 3.34, 3.06], [10.19, 4.32, 2.55], [2.42, 8.19, 1.61], [5.29, 9.0, 5.2], [3.51, 5.28, 8.96], [5.34, 5.31, 1.77], [2.45, 3.08, 2.26], [2.44, 1.23, 7.62], [4.8, 0.83, 7.96], [1.9, 1.37, 0.44], [9.51, 6.92, 7.27], [5.11, 6.41, 10.54], [4.53, 4.08, 10.85], [10.49, 8.03, 9.42], [6.98, 0.86, 9.31]], "N": [[8.97, 3.75, 2.17], [0.16, 9.3, 9.51], [6.02, 0.52, 4.26], [2.67, 3.8, 3.37], [8.85, 0.57, 3.9], [9.96, 7.97, 8.06], [9.68, 2.83, 7.76], [1.4, 9.21, 1.31], [10.76, 5.48, 1.82], [10.2, 9.59, 5.76], [7.66, 1.16, 6.35], [2.83, 6.26, 8.12], [2.11, 2.38, 1.22], [2.8, 8.89, 9.76], [9.0, 5.63, 7.78], [5.87, 6.26, 0.82], [1.56, 8.75, 7.13], [10.73, 8.04, 3.39], [3.16, 3.97, 8.47], [3.97, 9.75, 5.05], [7.28, 2.96, 4.05], [6.92, 5.67, 5.08], [3.63, 1.51, 8.39], [7.42, 3.89, 6.61], [4.32, 5.31, 10.13], [6.01, 0.23, 8.42], [2.22, 4.06, 5.78], [9.22, 6.91, 5.82]], "O": [[7.44, 7.02, 2.69], [3.41, 1.63, 4.62], [7.5, 0.23, 10.39], [9.64, 9.91, 1.81], [1.08, 5.98, 4.28], [4.94, 0.75, 6.53], [1.68, 0.42, 10.53], [10.69, 7.04, 10.39], [10.87, 3.79, 3.69], [10.43, 0.12, 7.83], [1.34, 2.01, 7.8], [0.48, 10.67, 3.57], [7.1, 10.4, 1.98], [4.91, 3.67, 5.31], [5.24, 10.01, 0.06], [5.52, 7.92, 4.4], [7.42, 8.48, 0.33], [2.08, 7.03, 2.2], [2.42, 0.21, 6.73], [4.39, 2.87, 10.24], [3.96, 8.71, 7.39], [8.48, 6.11, 0.42], [10.78, 1.44, 5.64], [4.81, 4.13, 1.29], [5.06, 7.61, 9.88], [0.57, 4.83, 7.74], [10.17, 4.5, 10.05], [6.28, 9.4, 6.12], [7.42, 2.1, 8.91], [5.34, 5.56, 3.1], [3.73, 8.32, 1.24], [8.34, 8.93, 3.96]], "Si": [[2.11, 4.76, 7.37], [10.82, 9.41, 7.49], [0.16, 9.48, 2.48], [10.31, 0.13, 4.79], [10.76, 1.58, 7.27], [10.04, 5.75, 0.22], [2.91, 9.57, 6.43], [6.82, 9.99, 0.44], [2.71, 8.0, 8.22], [4.51, 0.47, 4.85], [7.36, 7.03, 1.07], [10.05, 4.42, 8.41], [9.62, 8.28, 4.79], [6.5, 4.0, 5.19], [1.42, 9.62, 10.51], [3.44, 3.24, 4.84], [8.16, 5.52, 6.28], [8.02, 2.5, 7.42], [8.41, 10.16, 2.88], [7.45, 1.28, 4.58], [4.24, 8.78, 10.66], [6.47, 10.9, 6.73], [0.64, 6.66, 2.87], [6.34, 6.66, 3.83], [1.32, 4.41, 4.34]]}}, "density": {"method": "The volume that VASP's r²SCAN+rVV10 gave after the learned potential's quench.", "known_error": "It was 4% from the measured density (root mean square) in 45 oxide glasses and dense films.", "g_per_cm3": 2.28}, "thermal_conductivity": {"method": "Calculated by the harmonic theory of Allen and Feldman, in r²SCAN+rVV10 without spin, by our plane-wave PAW DFT code. That relaxed the cell's atoms again at its volume, to 0.003 eV/Å, and found its force constants by perturbation theory, at 500 eV and Γ. They were interpolated to 4×4×4 wavevectors, with the long-ranged forces of the Born charges. A mode's diffusivity sums its couplings to the others by the heat flux, and we gave that sum's delta function a Gaussian's standard deviation of 1.9 meV, which is four spacings of the lower half of the modes. The modes have Bose–Einstein statistics, and the structure is frozen at every temperature. Anharmonicity, the long free paths of sound waves, any electrons' heat and a film's interfaces are left out.", "known_error": "It usually reads low, and it failed its check on films. For about 55 bulk oxide glasses at room temperature, it gave a median 0.8 of the measured value, and 0.65 to 1.1 for eight in ten. About a quarter of those were measured as diffusivities, which we multiplied by our own heat capacities. For 19 oxide and nitride films the median was 0.8 too, but that range was 0.5 to 1.6, and it predicted the changes between one laboratory's films no better than assuming none. In–Zn and In–Ga–Zn oxides read 0.45 to 0.75, and no oxide of Hf or Zr could be checked. Other temperatures are nearly unchecked, and the cold values can be much lower still, as Si₃N₄'s was at 100 K.", "at_300_k_w_per_m_k": 0.911, "along_x_y_and_z_at_300_k_w_per_m_k": [0.794, 0.99, 0.948], "by_temperature_w_per_m_k": {"100 K": 0.384, "150 K": 0.572, "200 K": 0.716, "250 K": 0.826, "300 K": 0.911, "400 K": 1.03, "500 K": 1.11, "600 K": 1.16}}, "dielectric_response": {"method": "Perturbation theory in r²SCAN+rVV10 by our DFT code, on a shifted 2×2×2 mesh, with the ions' part from the harmonic modes at Γ. One soft mode can dominate that part in a cell.", "known_error": "These weren't themselves checked against measurements. In 356 oxide cells both constants were a median 2% above those of a method in VASP, whose static constant erred by about 25% against measured oxides. That one was 1.6 to 1.8 times too high for five of nine films with much La or Zr, and only 0.4 to 0.6 of the four highest measured constants, those of Nb₂O₅, SrTa₂O₆, LaLuO₃ and a bismuth borate.", "electronic_dielectric_constant": 2.78, "static_dielectric_constant": 4.92, "mean_born_charges_e": {"B": 2.03, "N": -2.03, "O": -1.73, "Si": 3.19}}, "notes_on_the_results": {"caution": ["In this cell, as last relaxed in r²SCAN+rVV10 by our DFT code, boron has only two neighbours within 2 Å at 3 of 16 sites. The learned potential's fast quench often leaves such atoms, which a real glass needn't have. In r²SCAN+rVV10, cells with them typically have a harmonic mode at 1,800 to 2,100 cm⁻¹, which cells without them lack."]}, "run_times": ["r²SCAN+rVV10 relaxation, perturbation theory with a field and Allen–Feldman sums in our DFT code (101 atoms): 372 s on 16 vCPUs (AMD EPYC)."]}